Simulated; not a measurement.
{"formula": "LaAgSi", "space_group": "P6_3mc", "property": "plasma frequency and Fermi velocity", "method": {"name": "r²SCAN", "program": "The DFT code and BoltzTraP2 26.3.1", "known_error": "In our tests on 28 metals, its plasma frequencies missed the measured ones by 13% in the median and were mostly too high, most of all in the magnets Fe and FeSn, at 1.7 and 2.6 times the measured."}, "notes": ["BoltzTraP2 interpolated the bands from 288 irreducible k-points. The sums over the Fermi surface are at 300 K, without spin–orbit coupling. The plasma frequency is Drude's, unscreened. All electrons are taken to have one mean free path λ, which isn't calculated. Correlations that make electrons heavier are left out."], "structure": {"cell": {"a": 4.471, "c": 8.203}, "sites": [["La", "2a", 0, 0, 0], ["Ag", "2b", "1/3", "2/3", 0.2485], ["Si", "2b", "1/3", "2/3", 0.7554]], "relaxed_in": "r²SCAN", "starting_structure": "a calculated one from the Open Quantum Materials Database"}, "values": {"plasma_frequency_eV": 1.87, "rms_fermi_velocity_1e5_m_per_s": 4.66, "resistivity_times_mean_free_path_1e-16_ohm_m2": 72.9, "lowest_plasma_frequency_eV": 0.96, "highest_plasma_frequency_eV": 2.18, "resistivity_times_mean_free_path_along_best_axis_1e-16_ohm_m2": 55.6, "resistivity_times_mean_free_path_along_worst_axis_1e-16_ohm_m2": 192}, "ground_state": {"method": "r²SCAN", "program": "dft", "energy_above_hull_meV_per_atom": 0, "magnetic_order": "none"}, "notes_on_the_results": {"notes": ["The plasma frequency is 2.18 eV in the ab plane and 0.96 along c, with a root mean square of 1.87. On their own k-mesh, these sums have 0.15 states per eV and atom at the Fermi level.", "The resistivity times λ is 55.6 × 10⁻¹⁶ Ω m² in the ab plane and 192 along c, with a harmonic mean of 72.9."]}, "run_times": {"this_property": ["r²SCAN single point with band energies, 2 runs (6 atoms, 405 k-points): 17 s (bands at 64 k-points) and 26 s (bands at 135 k-points) on 4 vCPUs (AMD EPYC).", "r²SCAN single point with band energies, 3 runs (6 atoms, 405 k-points): from 11 s (bands at 288 k-points) to 15 s (bands at 320 k-points) on 16 vCPUs (AMD EPYC), summing to 41 s.", "BoltzTraP2, band interpolation and Boltzmann transport, 3 runs (6 atoms, 6 bands): from 3 s (64 irreducible k-points) to 3 s (288 irreducible k-points) on 4 vCPUs (AMD EPYC), summing to 9 s.", "Together these used 14 vCPU-minutes."]}}